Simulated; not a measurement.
{"formula": "InGa3", "space_group": "P6_3/mmc", "property": "optical response and colour of a metal", "method": {"name": "r²SCAN", "program": "dft", "known_error": "In our tests on 21 metals, its reflectance near 633 nm missed the measured one by 4 percentage points in the median, but by 19 to 28 in copper, TiN and AuAl₂, and in an earlier test by 38 in VN."}, "notes": ["The spectrum is that of independent particles, without local fields or spin–orbit coupling. The free electrons' damping isn't calculated, but taken as 0.1 eV. The transitions between bands are smeared by 0.1 eV, and their lifetimes, which would smooth peaks and dips, are left out.", "A reflectance is a flat surface's at normal incidence, and the colour is that of its mirror reflection in daylight. They and ε are means over polarisations. The film is free-standing and has that mean ε, and the sunlight is AM1.5G. The sphere is far smaller than the wavelength, and a value for a range is a mean over photon energy.", "The lowest plasmon is taken as the first energy at which ε₁ rises through zero with an ε₂ under 2, or under 5 if that zero is sharp. The strongest peak of energy loss can lie far higher. Over 8 eV ε₁ often grazes zero, so the plasmon can be many eV wide, and another zero could have counted. Its energy hasn't been tested against measurement."], "caution": "The crystal's structure or ground state is in some doubt; see the notes after the results.", "values": {"unscreened_plasma_energy_of_free_electrons_eV": 10.3, "least_unscreened_plasma_energy_over_polarisations_eV": 9.5, "polarisation_of_plasmon_and_onset": "along c", "lowest_plasmon_eV": 12.7, "interband_onset_eV": null, "reflectance_percent": {"450 nm": 94, "550 nm": 94, "633 nm": 93, "650 nm": 93}, "permittivity_at_633_nm": {"ε1": -56, "ε2": 15}, "interband_ε2": {"0.5 eV": 194, "0.75 eV": 156, "1 eV": 78, "1.25 eV": 45, "1.5 eV": 34, "2 eV": 13, "3 eV": 3.4, "5 eV": 0.87}, "plasmonic_quality_−ε1/ε2_at_633_nm": 3.6, "colour_CIELAB": {"L*": 98, "a*": 0, "b*": 0, "C*": 0}, "sunlight_absorbed_by_an_opaque_piece_percent": 7, "daylight_through_a_10_nm_film_percent": 10, "width_of_hyperbolic_range_eV": 0.0, "absorption_of_a_small_sphere_in_water_um2_per_um3": {"400 to 700 nm": 1.9, "700 to 1350 nm": 0.56}, "mean_interband_ε2_from_800_to_2500_nm": 96}, "structure": {"cell": {"a": 6.222, "c": 4.841}, "sites": [["In", "2c", "1/3", "2/3", 0.25], ["Ga", "6h", 0.8432, 0.6864, 0.25]], "relaxed_in": "r²SCAN", "starting_structure": "a calculated one from the Alexandria database"}, "ground_state": {"method": "r²SCAN", "program": "dft", "energy_above_hull_meV_per_atom": 150, "magnetic_order": "none"}, "notes_on_the_results": {"notes": ["The free electrons' plasma energy is 10.30 eV (9.5 across c and 11.7 along c). The plasmon is given for light polarised along c, where the crystal conducts best. With the transitions between bands, the lowest plasmon lies at 12.70 eV, where that polarisation's ε₁ rises through zero and ε₂, with the free electrons' part, is 0.06.", "For light polarised along c, the ε₂ of the transitions between bands is already over 1 at 0.3 eV, the lowest energy that is looked at, so no onset is given. But it falls under 1 higher up. Counting only energies below 5 eV, it stays there longest from 3.51 eV, and that stretch lasts up to 20 eV, as far as is looked. A clear window, in which it stays under 1 just above the plasmon, is looked for only where the plasmon lies under 5 eV.", "At 633 nm, depending on the polarisation, it reflects 92% across c and 96% along c, a contrast of 5 points by the unrounded values.", "The absorption of a small sphere of it in water has no strong, clear peak between 0.5 and 5 eV, but rises to 29 μm² per μm³ by 5 eV. The sphere's plasmon needs ε₁ near −3.5 and a small ε₂.", "The remaining notes are on the crystal's structure and ground state.", "Started from a learned potential's guess instead, DFT relaxes the crystal into another form, with space group P6_3/mmc and 21.03 Å³ per atom, which is 3 meV per atom lower.", "Another structure of this formula, one from Alexandria in space group Cmcm, lies 74 meV per atom below the crystal."]}, "run_times": {"this_property": ["r²SCAN single point with independent-particle optics (8 atoms, 441 k-points, 102 bands, k·p interpolation between the k-points): 51 s on 4 vCPUs (AMD EPYC)."]}}